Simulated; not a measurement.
{"series": "Grain boundaries in TiO2 (rutile): symmetric tilt about [1-10]", "what_changes": "the tilt angle, which is 0° on (001)", "about": "These values are gathered from the members' own records, and the series may have further members that aren't given here. A pair of members is compared in the methods that have both. The methods disagree on it if two put it in opposite orders, each by more than any stated margin, and it's otherwise too close to tell if one is within that margin. Signs are counted likewise. A percentage is null where the mean size is within the margin. Agreement between methods doesn't show that they're right.", "quantities": [{"quantity": "the boundary's energy, in J/m²", "methods_and_checks": ["DFT at 0 K in the DFT code, on the lowest form that a search with potentials found, but for any that was set aside. r²SCAN relaxed it, and HSE06 and PBEsol are single points, scaled to their own bulk volumes. The boundary has the crystal's own composition. The parted faces keep the boundary's repeat, with no larger reconstruction, and may keep part of the boundary. A larger repeat or a further search may find a weaker cut. Too few measurements could be compared to pass or fail our energies of oxides' boundaries. The mean error of r²SCAN was 0.83 J/m² for 2 loosely measured polycrystals, MgO and Al₂O₃ (45% of their size). Two or three ordered boundaries stood for each."], "members": [{"member": "49°, (112)[1-10] symmetric tilt boundary", "note": "In our r²SCAN runs a stack of (101) twins, which is the α-PbO₂ structure, lies below rutile, so a boundary can gain by growing it. ", "r²SCAN": 0.816, "HSE06": 0.812, "PBEsol": 0.702}, {"member": "85°, (111)[1-10] symmetric tilt boundary", "note": "In our r²SCAN runs a stack of (101) twins, which is the α-PbO₂ structure, lies below rutile, so a boundary can gain by growing it.", "r²SCAN": 0.684, "HSE06": 0.715, "PBEsol": 0.618}, {"member": "122°, (221)[1-10] symmetric tilt boundary", "note": "In our r²SCAN runs a stack of (101) twins, which is the α-PbO₂ structure, lies below rutile, so a boundary can gain by growing it. The grains are distorted even in their middles (an atom's neighbours lie up to 0.14 Å from their places), so the two boundaries interact. ", "r²SCAN": 1.045, "HSE06": 0.911, "PBEsol": 0.936}], "agreement": {"margin": 0.02, "all methods": {"on_each_member's_sign": {"agree": 3, "disagree": 0}, "on_each_pair's_order": {"agree": 3, "disagree": 0}}, "HSE06 against r²SCAN": {"on_each_member's_sign": {"agree": 3, "disagree": 0}, "on_each_pair's_order": {"agree": 3, "disagree": 0}, "mean_difference": -0.0357, "mean_absolute_difference_as_percent_of_the_mean_size": 6.6, "mean_absolute_difference_in_changes_between_members_as_percent_of_their_mean_size": 45.7}, "PBEsol against r²SCAN": {"on_each_member's_sign": {"agree": 3, "disagree": 0}, "on_each_pair's_order": {"agree": 3, "disagree": 0}, "mean_difference": -0.0963, "mean_absolute_difference_as_percent_of_the_mean_size": 11.4, "mean_absolute_difference_in_changes_between_members_as_percent_of_their_mean_size": 13.3}}}, {"quantity": "the work of separation, in J/m²", "methods_and_checks": ["DFT at 0 K in the DFT code, on the lowest form that a search with potentials found, but for any that was set aside. r²SCAN relaxed it, and HSE06 and PBEsol are single points, scaled to their own bulk volumes. The boundary has the crystal's own composition. The parted faces keep the boundary's repeat, with no larger reconstruction, and may keep part of the boundary. A larger repeat or a further search may find a weaker cut. Too few measurements could be compared to pass or fail our energies of oxides' boundaries. The mean error of r²SCAN was 0.83 J/m² for 2 loosely measured polycrystals, MgO and Al₂O₃ (45% of their size). Two or three ordered boundaries stood for each."], "members": [{"member": "49°, (112)[1-10] symmetric tilt boundary", "note": "In our r²SCAN runs a stack of (101) twins, which is the α-PbO₂ structure, lies below rutile, so a boundary can gain by growing it. ", "r²SCAN": 2.24, "HSE06": 1.88, "PBEsol": 2.08}, {"member": "85°, (111)[1-10] symmetric tilt boundary", "note": "In our r²SCAN runs a stack of (101) twins, which is the α-PbO₂ structure, lies below rutile, so a boundary can gain by growing it.", "r²SCAN": 1.97, "HSE06": 1.62, "PBEsol": 1.76}, {"member": "122°, (221)[1-10] symmetric tilt boundary", "note": "In our r²SCAN runs a stack of (101) twins, which is the α-PbO₂ structure, lies below rutile, so a boundary can gain by growing it. The grains are distorted even in their middles (an atom's neighbours lie up to 0.14 Å from their places), so the two boundaries interact. ", "r²SCAN": 1.33, "HSE06": 1.11, "PBEsol": 1.19}], "agreement": {"margin": 0.04, "all methods": {"on_each_member's_sign": {"agree": 3, "disagree": 0}, "on_each_pair's_order": {"agree": 3, "disagree": 0}}, "HSE06 against r²SCAN": {"on_each_member's_sign": {"agree": 3, "disagree": 0}, "on_each_pair's_order": {"agree": 3, "disagree": 0}, "mean_difference": -0.31, "mean_absolute_difference_as_percent_of_the_mean_size": 16.8, "mean_absolute_difference_in_changes_between_members_as_percent_of_their_mean_size": 15.4}, "PBEsol against r²SCAN": {"on_each_member's_sign": {"agree": 3, "disagree": 0}, "on_each_pair's_order": {"agree": 3, "disagree": 0}, "mean_difference": -0.17, "mean_absolute_difference_as_percent_of_the_mean_size": 9.2, "mean_absolute_difference_in_changes_between_members_as_percent_of_their_mean_size": 7.7}}}, {"quantity": "the excess volume, in Å³/Å²", "methods_and_checks": ["DFT at 0 K in the DFT code, on the lowest form that a search with potentials found, but for any that was set aside. r²SCAN relaxed it, and HSE06 and PBEsol are single points, scaled to their own bulk volumes. The boundary has the crystal's own composition. The parted faces keep the boundary's repeat, with no larger reconstruction, and may keep part of the boundary. A larger repeat or a further search may find a weaker cut. Too few measurements could be compared to pass or fail our energies of oxides' boundaries. The mean error of r²SCAN was 0.83 J/m² for 2 loosely measured polycrystals, MgO and Al₂O₃ (45% of their size). Two or three ordered boundaries stood for each."], "members": [{"member": "49°, (112)[1-10] symmetric tilt boundary", "note": "In our r²SCAN runs a stack of (101) twins, which is the α-PbO₂ structure, lies below rutile, so a boundary can gain by growing it. ", "r²SCAN": 0.18}, {"member": "85°, (111)[1-10] symmetric tilt boundary", "note": "In our r²SCAN runs a stack of (101) twins, which is the α-PbO₂ structure, lies below rutile, so a boundary can gain by growing it.", "r²SCAN": 0.03}, {"member": "122°, (221)[1-10] symmetric tilt boundary", "note": "In our r²SCAN runs a stack of (101) twins, which is the α-PbO₂ structure, lies below rutile, so a boundary can gain by growing it. The grains are distorted even in their middles (an atom's neighbours lie up to 0.14 Å from their places), so the two boundaries interact. ", "r²SCAN": 1.0}]}]}